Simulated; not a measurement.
{"material": "amorphous Ta₀.₇Zr₀.₃O₂.₃₅ on SiGe", "family": "amorphous insulators on silicon, germanium and other cubic channels", "design": {"channel": "SiGe", "host": "Ta", "guest": "Zr", "share": 0.3, "nitrogen": 0}, "what": "band alignment of amorphous Ta₀.₇Zr₀.₃O₂.₃₅ and SiGe(001), as the mean of 10 stacks", "method": "A stack is periodic, with two abrupt interfaces on SiGe(001), and has no native oxide, interlayer, hydrogen or fixed charge. The insulator has just enough extra anions to take the electrons of the faces' cut bonds. The channel is an unstrained, ordered cell of eight atoms, and not a random alloy. The insulator was melted and quenched between the faces by the learned potential PET-MAD, with every mass set to 25 u, under restraints that keep the channel whole, its back bonds free of anions, the anions apart and the film unpolarised. Then r²SCAN relaxed it for up to about eight steps at one k-point, with the channel's inner planes held, and lined up the two sides by the potentials at their atoms. The insulator's edges are medians over 6 cells of the glass alone, which PET-MAD quenched and r²SCAN relaxed. They are from PBE0 with 1/ε∞ of exact exchange, in one snapshot of PET-MAD's zero-point and 300 K vibrations. The channel's edges are HSE06's at r²SCAN's lattice, with the valence edge raised as spin–orbit coupling raises r²SCAN's. The code is our DFT code, but for the channel's lattice and spin–orbit shift and the glass's ε∞, which are VASP's. The optical permittivity is from r²SCAN in VASP.", "check_against_measurements": {"summary": "This method failed its check, against internal photoemission from one group on 12 channels and photoemission from seven groups on silicon. Between channels, a change in the insulator's conduction edge over the channel's valence edge was 0.68 eV off (root mean square), where 0.5 was allowed and predicting no change gives 0.70. A change of insulator was 0.69 eV off for electrons, against 0.64, and 0.87 for holes, against 0.92. Without silica, both were about twice as far off as predicting no change. Against internal photoemission, the conduction edges of insulators other than silica lay 0.5 eV too low on silicon, on average, and 0.5 eV too high on germanium. Barriers for holes were 0.7 eV too high on average, and Al₂O₃'s and HfO₂'s on silicon 0.9 to 2.3 eV too high. Nine of the alloy channels weren't compared, SiGe among them. The channel's gap, which the barrier for electrons subtracts, is unchecked, as are the density, the permittivity and the bonds.", "properties": {}}, "caveats": ["The potential feels no long-range field, and it sets where the ions near the interface end up, and so the interface's dipole. Melting eight pairs again in r²SCAN moved their mean barriers by up to 0.7 eV, and the standard errors leave that out.", "A stack has a gap if r²SCAN gives it over 0.3 eV at its one k-point. The others are averaged in, and the mean is unsound if they are the majority.", "By our own rule, a cell is partly crystallised if its cations' strongest Bragg peak is over half a perfect crystal's. Glassy ones have 0.15 to 0.4 of it, and some lie between.", "The hybrid's gaps of these glasses can miss those of real films by about 2 eV either way. Silica's is 9.9 eV against a measured 8.9 (Afanas'ev and Stesmans, 2000)."], "percent_of_stacks_with_a_gap": 100.0, "channel_gap_ev": 0.881, "values": {"electron_barrier_ev": 1.213, "hole_barrier_ev": 3.449, "insulator_gap_ev": 5.543, "density_g_cm3": 6.533, "optical_permittivity": 4.086}, "standard_errors_of_sampling": {"electron_barrier_ev": 0.172, "hole_barrier_ev": 0.12, "insulator_gap_ev": 0.144, "density_g_cm3": 0.085, "optical_permittivity": 0.046}, "standard_deviation_between_stacks_ev": 0.372, "with_the_glass_edges_from": {"r2scan": {"electron_barrier_ev": 0.54, "hole_barrier_ev": 2.591}, "hse06": {"electron_barrier_ev": 0.932, "hole_barrier_ev": 3.275}, "dielectric_dependent_pbe0_at_rest": {"electron_barrier_ev": 1.306, "hole_barrier_ev": 3.612}}, "partly_crystallised_but_counted_with_the_rest": {"stacks": "0 of 10", "cells_of_the_glass": "0 of 6"}, "definitions": "The barrier for holes is the channel's valence edge less the insulator's, and that for electrons is the insulator's conduction edge less the channel's. By our own rule, the glass's valence edge passes over one filled level for every 20 anions, which in oxides usually puts it 0.2 to 0.7 eV under the highest, and with nitrogen can put it further. Its conduction edge passes over up to as many empty levels that are spread over fewer than ten atoms.", "run_times": ["r²SCAN and HSE06 on the channel's crystal in our DFT code (8 atoms): 40 s on 16 vCPUs (AMD EPYC).", "melt, quench and vibrations of the glass with PET-MAD, 6 runs (97 atoms): 1,960 to 2,048 s each on 4 vCPUs (AMD EPYC).", "r²SCAN relaxation of the glass in our DFT code, 6 runs (97 atoms): 258 to 1,275 s each on 16 vCPUs (AMD EPYC, Intel Xeon).", "levels of the glass in our DFT code, once with HSE06 and twice with dielectric-dependent PBE0, 6 runs (97 atoms): 197 to 772 s each on 16 vCPUs (AMD EPYC, Intel Xeon).", "melt and quench of the insulator on the channel with PET-MAD, 10 runs (218 atoms): 694 to 1,165 s each on 16 vCPUs (AMD EPYC, Intel Xeon).", "r²SCAN relaxation of the stack in our DFT code, 10 runs (218 atoms): 186 to 633 s each on 16 vCPUs (AMD EPYC, Intel Xeon)."]}